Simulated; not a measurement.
{"formula": "RbK2InCl4", "space_group": "P2/m", "property": "orbital make-up of the electronic states", "method": {"name": "r²SCAN+rVV10, with Löwdin's projections of the states", "program": "our DFT code", "known_error": "In our tests on 61 crystals, our DFT code and VASP agreed within 0.05 eV on a centre and 1 point on a share nine times in ten, but another choice of orbitals often changes a share by 10 to 60% of itself, and typically moves a centre by 0.1 eV, or by 0.3 for an early metal's d and 0.7 for a metal's p."}, "notes": ["Our DFT code projects the states on free atoms' orbitals, made orthogonal by Löwdin's method, and our own script averages over energy, so counts and shares are approximate.", "A shell's centre is the mean energy of the middle 80% of its filled states, over all its element's atoms, and its marks are the means around their 10% and 90% points. Its count includes its share of the bonds, so a formally empty shell has one too.", "Energies are from the valence-band top, and states are counted down to −17 eV. A shell may have gaps between its marks, so its centre is a mean and needn't be a level. Weight in a distant band can pull a mark far out, and the centre too.", "The shares of the highest filled and the lowest empty state are means over any states that are degenerate with them. Those within 0.3 eV can differ, since a flatter band nearby can outweigh that state.", "The rest of the states lies in shells that aren't named, such as most elements' outer s, or in no orbital, as between the atoms. Most metals' empty p shells aren't projected on, so their neighbours' counts and shares take in part of that weight.", "These states are calculated without spin–orbit coupling, which would split In 5p and Rb 4p.", "The remaining notes are on the crystal's structure and ground state.", "The gap of a halide in r²SCAN+rVV10 is typically 25 to 35% too narrow, by our tests."], "structure": {"cell": {"a": 7.714, "b": 4.464, "c": 7.82, "beta": 109.2}, "sites": [["Rb", "1a", 0, 0, 0], ["K", "1f", 0, 0.5, 0.5], ["K", "1g", 0.5, 0, 0.5], ["In", "1e", 0.5, 0.5, 0], ["Cl", "2m", 0.2492, 0, 0.7394], ["Cl", "2n", 0.2574, 0.5, 0.2618]], "relaxed_in": "r²SCAN+rVV10", "starting_structure": "a calculated one from the Alexandria database"}, "values": {"filled_shells": {"Rb 4p": {"electrons_per_atom": 6.0, "centre_eV": -9.69, "lower_mark_eV": -9.7, "upper_mark_eV": -9.6}, "K 3p": {"electrons_per_atom": 6.0, "centre_eV": -12.37, "lower_mark_eV": -12.5, "upper_mark_eV": -12.2}, "In 5s": {"electrons_per_atom": 1.9, "centre_eV": -1.95, "lower_mark_eV": -3.8, "upper_mark_eV": 0.0}, "In 5p": {"electrons_per_atom": 0.8, "centre_eV": null, "lower_mark_eV": null, "upper_mark_eV": -2.2}, "Cl 3p": {"electrons_per_atom": 5.7, "centre_eV": -2.08, "lower_mark_eV": -2.8, "upper_mark_eV": -1.6}}, "shares_within_0.3_eV_of_the_valence_band_top_percent": {"Cl 3p": 49, "In 5s": 48, "the rest": 4}, "shares_within_0.3_eV_of_the_conduction_band_bottom_percent": {"In 5p": 69, "Cl 3p": 8, "the rest": 22}, "shares_of_the_highest_filled_state_percent": {"In 5s": 51, "Cl 3p": 48, "the rest": 1}, "shares_of_the_lowest_empty_state_percent": {"In 5p": 60, "Cl 3p": 5, "the rest": 35}}, "ground_state": {"method": "r²SCAN+rVV10", "program": "our DFT code", "energy_above_hull_meV_per_atom": 53, "magnetic_order": "none"}, "notes_on_the_results": {"notes": ["Part of In 5p lies far down, among the s bands, which pull its lower mark down to −14.3 eV, and can pull its centre too, which comes out at −4.27 eV, so neither is given as a value.", "The highest energy at which Rb 4p holds most of the states is −9.59 eV, and the next band begins 5.60 eV above that. The highest energy at which K 3p holds most of the states is −12.19 eV, and the next band begins 2.40 eV above that."]}, "run_times": {"this_property": ["Our DFT code, r²SCAN+rVV10 single point with density of states (8 atoms, 96 k-points, 832-point k-mesh for the density of states): 11 s on 16 vCPUs (AMD EPYC)."]}}